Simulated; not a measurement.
{"formula": "MgGaAlTe3Se", "space_group": "P1", "property": "Seebeck coefficient against doping and temperature", "of": {"carriers": "holes"}, "method": {"name": "Boltzmann equation at a constant relaxation time, on HSE06's bands with spin–orbit coupling, as our own script fitted them to its levels and r²SCAN's", "program": "The DFT code and BoltzTraP2 26.3.1", "known_error": "In our only tests with gaps over 1 eV in r²SCAN, on three oxides and TiCoSb, whose gaps reach 2.2 eV, it fell short of all 14 measured coefficients, typically by a third."}, "notes": ["BoltzTraP2 interpolated the bands from 624 k-points that symmetry leaves distinct, and misses further points near the edges by about 1 meV.", "Each mass is that of one parabolic band with as many holes and the same conductivity or Seebeck coefficient.", "The values without an axis are for grains of all orientations side by side. In so low a symmetry the axes are the conductivity's principal ones, which are found anew at each doping and temperature.", "While one sign of carrier conducts, the coefficient depends on how the relaxation time changes with energy, and not on its length. The second set of values has scattering in proportion to the density of states, which in doped crystals missed measurements by more, nearly always falling short, and sometimes had the wrong sign.", "Doping only moves the Fermi level in the static crystal's bands, which is crude at 10²¹ per cm³. Phonon drag and polarons are left out, and whether the crystal can be so doped or so heated isn't calculated.", "The remaining notes are on the crystal's structure and ground state.", "The gap in r²SCAN+rVV10 is typically 20 to 30% too narrow, by our tests.", "With spin–orbit coupling a gap in r²SCAN+rVV10 is usually too narrow, so it needn't be nearer the real one than the gap without."], "values": {"net_doping_per_cm3": [1e+18, 1e+19, 1e+20, 1e+21], "seebeck_coefficient_microvolt_per_K": {"300 K": [479, 289, 144, 65], "600 K": [630, 434, 253, 112], "900 K": [706, 508, 315, 144]}, "seebeck_coefficient_with_scattering_by_density_of_states_microvolt_per_K": {"300 K": [384, 194, 55, 11], "600 K": [511, 315, 139, 35], "900 K": [592, 395, 206, 64]}, "seebeck_coefficient_by_axis_microvolt_per_K": {"best conducting": {"300 K": [476, 286, 145, 65], "600 K": [632, 435, 254, 113], "900 K": [707, 509, 316, 144]}, "second": {"300 K": [476, 285, 134, 64], "600 K": [618, 422, 241, 110], "900 K": [696, 498, 307, 140]}, "third": {"300 K": [524, 333, 184, 68], "600 K": [672, 475, 286, 117], "900 K": [731, 532, 337, 151]}}, "conductivity_over_relaxation_time_1e18_per_ohm_m_s": {"300 K": [0.04, 0.39, 3.2, 24], "600 K": [0.029, 0.29, 2.7, 22], "900 K": [0.024, 0.23, 2.3, 19]}, "conductivity_over_relaxation_time_by_axis_1e18_per_ohm_m_s": {"best conducting": {"300 K": [0.063, 0.61, 5.0, 39], "600 K": [0.046, 0.45, 4.3, 35], "900 K": [0.037, 0.37, 3.6, 30]}, "second": {"300 K": [0.049, 0.47, 3.7, 25], "600 K": [0.033, 0.33, 3.0, 22], "900 K": [0.025, 0.25, 2.4, 19]}, "third": {"300 K": [0.0082, 0.082, 0.85, 10], "600 K": [0.0088, 0.089, 0.9, 8.7], "900 K": [0.0083, 0.083, 0.83, 7.5]}}, "fermi_level_below_the_valence_band_top_eV": {"300 K": [-0.08, -0.01, 0.07, 0.22], "600 K": [-0.23, -0.11, 0.02, 0.2], "900 K": [-0.42, -0.24, -0.06, 0.16]}, "conductivity_mass_in_electron_masses": {"300 K": [0.7, 0.73, 0.89, 1.2], "600 K": [0.96, 0.97, 1.0, 1.3], "900 K": [1.2, 1.2, 1.2, 1.5]}, "seebeck_mass_in_electron_masses": {"300 K": [0.9, 0.93, 1.2, 2.2], "600 K": [1.4, 1.5, 1.6, 2.1], "900 K": [1.7, 1.7, 1.8, 1.9]}, "highest_power_factor_over_relaxation_time_1e10_W_per_m_K2_s": {"300 K": 10, "600 K": 28, "900 K": 40}, "doping_at_that_power_factor_per_cm3": {"300 K": 9e+20, "600 K": 7e+20, "900 K": 8e+20}, "seebeck_coefficient_at_that_power_factor_microvolt_per_K": {"300 K": 70, "600 K": 130, "900 K": 162}, "with_a_coefficient_of_at_least_100_microvolt_per_K": {"highest_power_factor_over_relaxation_time_1e10_W_per_m_K2_s": {"300 K": 9.2}, "doping_at_that_power_factor_per_cm3": {"300 K": 3e+20}, "seebeck_coefficient_at_that_power_factor_microvolt_per_K": {"300 K": 101}}, "gap_of_these_bands_eV": 2.16}, "structure": {"cell": {"a": 6.045, "b": 6.12, "c": 7.111, "alpha": 115.19, "beta": 113.92, "gamma": 90.94}, "sites": [["Mg", "1a", 0, 0, 0], ["Ga", "1a", 0.4735, 0.4727, 0.9912], ["Al", "1a", 0.2389, 0.712, 0.4775], ["Te", "1a", 0.0914, 0.5681, 0.7147], ["Te", "1a", 0.5966, 0.1132, 0.7126], ["Te", "1a", 0.8517, 0.858, 0.2654], ["Se", "1a", 0.377, 0.3757, 0.2534]], "relaxed_in": "r²SCAN+rVV10", "starting_structure": "a calculated one from the Open Quantum Materials Database"}, "ground_state": {"method": "r²SCAN+rVV10", "program": "dft", "energy_above_hull_meV_per_atom": 27, "magnetic_order": "none"}, "notes_on_the_results": {"notes": ["The bands are r²SCAN's, corrected by a fit to HSE06's own levels at 45 k-points. Near the edges the fit misses a point that is left out of it by about 2 meV, on average.", "The bands have a gap of 2.16 eV, against a gap of 1.76 eV in r²SCAN with spin–orbit coupling.", "Within 0.3 eV of their top, the valence bands have maxima at Γ (one valley), at Γ (one valley, 0.12 eV lower), at a point near k = (0.46, 0.44, −0.47) (2 valleys, in one spin–orbit branch, 0.22 eV lower) and at the zone-boundary point k = (0.5, −0.5, 0) (one valley, in one spin–orbit branch, 0.29 eV lower). Here k is in the reciprocal axes of the conventional cell. Valleys with a barrier of under 15 meV between them count as one. Where the coupling parts the spins, a valley that is named for a point may lie beside it.", "The highest power factor is sought among the dopings of 10¹⁷ to 10²¹ per cm³ that give the coefficient the carriers' own sign, and leave the Fermi level within 0.5 eV of the gap. At 300 K its coefficient is under 100 μV/K in size, so the carriers' own conduction of heat would leave a poor thermoelectric."]}, "run_times": {"this_property": ["r²SCAN single point, 2 runs (7 atoms): 14 s (48 k-points) and 49 s (180 k-points) on 4 vCPUs (AMD EPYC).", "r²SCAN single point with band energies (7 atoms, 48 k-points, bands at 197 k-points): 13 s on 16 vCPUs (AMD EPYC).", "r²SCAN single point with band energies, 2 runs (7 atoms, 48 k-points): 16 s (bands at 15 k-points) and 30 s (bands at 82 k-points) on 4 vCPUs (AMD EPYC).", "r²SCAN+SOC single point with band energies, 7 runs (7 atoms, 48 k-points): from 17 s (bands at 14 k-points) to 75 s (bands at 149 k-points) on 16 vCPUs (Intel Xeon), summing to 5.8 min.", "Gaussian-process model of a hybrid's correction to the bands, 3 runs: 4 to 6 s each on 4 vCPUs (Intel Xeon), summing to 14 s.", "HSE06+SOC single point with band energies, 2 runs (7 atoms, 3×3×3 k-mesh, light settings): 2.8 min (bands at 13 k-points) and 3.7 min (bands at 18 k-points) on 16 vCPUs (Intel Xeon).", "BoltzTraP2, band interpolation and Boltzmann transport (7 atoms, 14 bands, 624 irreducible k-points): 12 s on 4 vCPUs (Intel Xeon).", "BoltzTraP2, band interpolation and search for valleys (7 atoms, 14 bands, 624 irreducible k-points): 9 s on 4 vCPUs (Intel Xeon).", "Together these used 3.5 vCPU-hours."]}}